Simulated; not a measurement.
{"fragment": "SiO", "formula": "SiO", "covered_by": "O*, 18 in the cell, or 14.5 a nm²", "face": "tetragonal MoSi₂(112)", "about": "Part of a network of reactions for the thermal atomic layer deposition of MoSi2 on itself. The slab was cut from the crystal at rev-vdW-DF2's lattice (a = 3.215, c = 7.867 Å), and is 8.3 Å thick, with its lowest 57% of atoms held and Si outermost. In rev-vdW-DF2 it had the lowest surface energy of 19 endings of 9 low-index faces that aren't polar, each in its smallest cell, at chemical potentials midway between those of the film's equilibria with its two neighbouring solids. In rev-vdW-DF2's tests of this slab with Cl, CO and an adatom, a finer k-mesh than the energies' moved an energy of adsorption by up to 0.02 eV (1.8%), a wider cell (where the site was the same) by 0.03 eV (2.3%), and more held layers by 0.09 eV (7.4%), where the percentages are of those energies' mean size. Its outer atoms shift off their symmetric places, in patterns that lie within 0.02 eV a cell of one another. The film is taken to be this form of the crystal, though it may grow in another, or be amorphous.", "method": "Plane-wave PAW DFT in our DFT code. rev-vdW-DF2 made the structures and vibrations, from starts that learned potentials proposed, and r²SCAN+rVV10, optB88-vdW and RPBE are single points on those structures. optB88-vdW is close kin to rev-vdW-DF2, so their agreement shows little. RPBE has no dispersion, so it binds large fragments too weakly, to the slab and to each other. A star marks what is adsorbed. Energies are electronic, with no zero-point energy unless they say so. PET-MAD ran with D3 dispersion. The slab is Mo24Si60, with its lowest 48 atoms held, in a cell of 1.24 nm² by 25 Å, with a dipole correction. Its k-mesh is 2×2 shifted for structures and 3×3 for energies, which are extrapolated from a Gaussian smearing of 0.2 eV. Each energy had a search for lower electronic states. rev-vdW-DF2's also tested for a magnet, and the other methods have spin only where it found one. In a bond or a structure the slab's atoms are marked (s) and the layer's (l), and z is from the slab's highest atom under the layer alone. Atoms count as bonded within 1.22 times the sum of their covalent radii plus 0.1 Å, and hollows of different stacking aren't told apart. Wavenumbers are with the slab held still, so by the reduced mass the stretch of a bond to one of its atoms is too low, by up to about half where that atom is much the lighter. The layer is held still too, so the stretch of a heavy atom's bond to one of its light atoms can be several times too low. The layer's copies are spectators, and whatever the equation names is added to them. Every structure has that same count, which stay whole on the slab but are arranged anew, and its energy is taken against the layer alone, as its own search arranged it, which needn't be the lowest way. What is added can squeeze the spectators into the rest of a small cell, which can cost more than on a wide face at this coverage. Only a metal atom that is added, bare or in a complex, may bond to spectators, and not if one of its ligands is their like. Any other bond to one counts as another species, and so as another step. Whether such a layer would form, or last at a process's temperature, isn't tested here.", "the_layer_alone_in_rev-vdW-DF2": {"copies_by_their_bonds": {"O to 2 Si": 11, "O to 1 Mo and 2 Si": 6, "O to 1 Mo and 1 Si": 1}, "it_rebuilds_the_face": "It moves atoms of the slab by up to about 1.6 Å."}, "known_errors": ["Against 9 binding energies of H, O and small molecules on Ru, Rh and Ir, derived from measurements, the mean absolute error was 0.33 eV (29% of the mean size) in rev-vdW-DF2, 0.49 (43%) in r²SCAN+rVV10, 0.33 (29%) in optB88-vdW and 0.29 (25%) in RPBE. In rev-vdW-DF2, all of them were too strong. RPBE's error is mostly that of NH₃ and two alkanes, which it binds too weakly or not at all. In rev-vdW-DF2, 7 differences between them of over 0.2 eV (0.61 on average) were 25% off, and 100% had the right sign. So rev-vdW-DF2 missed our pass mark (0.2 eV and 25%, with differences under 50% off and 85% right in sign). Trends between faces are barely tested. No measured case had a halogen, a precursor or a large ligand, or was on Mo or a compound.", "No measured case had B, Si, P, a bare cluster or a C–C scission, and the error in an energy of formation grows with each atom.", "That check is of clean faces. Among spectators only two values were checked, water's binding among O on Ru and CO's barrier to burning among O on Rh (with 0.44 of a layer, against the measured 0.5), and the mean absolute error was 0.18 eV (20% of the mean size) in rev-vdW-DF2, 0.33 (37%) in r²SCAN+rVV10, 0.18 (21%) in optB88-vdW and 0.27 (30%) in RPBE. These are too few for a pass.", "A lower arrangement may exist. A fragment that is no step's reactant has seldom had such a start.", "Of 161 random states and tops on covered faces, a search twice as long from another seed found one lower by over 0.1 eV for 29 (18%), by 1.12 eV at most, and only a higher one for 25. It found one for 1 of the 2 that had none.", "In 14 random cases with no spin in the narrower cells, VASP's r²SCAN+rVV10 gave the saddles' heights over their two ends within 0.008 eV of this program's on average (1.0% of their mean size), and 0.04 eV at worst."], "search": "The learned potential PET-MAD relaxed 56 starts, and then 32 changes to the lowest. Some were set aside, as it bonded to a spectator (22 starts); one of the slab's atoms left its site (12 starts). Another learned potential relaxed the lowest again. DFT relaxed 4 of the proposed structures.", "reaction": "SiO(g) → SiO*", "its_energy_eV": {"covered": {"rev-vdW-DF2": -1.32, "r²SCAN+rVV10": -1.76, "optB88-vdW": -1.47, "RPBE": -0.59, "range": "1.17 eV, 91% of their mean size (0.44 eV without RPBE)", "signs": "agree"}, "clean": {"rev-vdW-DF2": -2.44, "r²SCAN+rVV10": -2.8, "optB88-vdW": -2.32, "RPBE": -1.97}}, "rise_from_the_clean_face_eV": {"rev-vdW-DF2": 1.13, "r²SCAN+rVV10": 1.04, "optB88-vdW": 0.85, "RPBE": 1.39, "range": "0.54 eV, 49% of their mean size (0.28 eV without RPBE)", "signs": "agree"}, "in_rev-vdW-DF2": {"bonded": "O to 1 Si; Si to 1 Mo and 4 Si", "bonded_on_the_clean_face": "O to 1 Si; Si to 1 Mo and 4 Si", "bonds_to_the_slab_Å": {"O1–Si(s)": [1.67], "Si2–Si(s)": [2.41, 2.43, 2.57, 2.58], "Si2–Mo(s)": [2.79]}, "own_bonds_Å": {"O1–Si2": 1.69}, "bader_charge_e": -0.89, "bader_charges_e": {"O1": -1.61, "Si2": 0.72}, "work_function_eV": {"the_layer_alone": 6.2, "with_it": 6.17}, "to_the_nearest_spectators_Å": ["O1–O(l) 2.67", "O1–O(l) 2.73", "Si2–O(l) 2.95"], "structure_Å": "O1 0.00 0.00 0.62; Si2 -0.72 -1.02 -0.51; Si(s) 1.06 0.84 -0.36; Si(s) -0.93 0.20 -2.77; Mo(s) 1.44 -0.78 -2.26; Si(s) -3.11 -0.80 -0.27; Si(s) 0.15 -3.28 -0.82; O(l) 0.31 2.32 -0.66; O(l) 2.47 1.15 0.44; O(l) -2.92 0.59 0.58"}, "doubts": ["Some of these results are doubtful; see the notes after them."], "notes_on_the_results": {"doubts": ["SiO*, with the layer, moves an atom of the slab by about 2.19 Å, so it doesn't simply lie on the face as that was cut.", "SiO* on the clean face moves distant atoms of the slab by up to 0.43 Å, so its energy may include a change of the face itself."]}, "run_times": ["a search for a fragment's layers with the learned potential PET-MAD (105 atoms): 2,355 s on 16 vCPUs (AMD EPYC).", "anneals by molecular dynamics, and relaxations with a learned potential, and not DFT (102 atoms): 101 s on one shared H100.", "relaxations with a learned potential, and not DFT, 2 runs (102 to 104 atoms): 1 s each on one shared H100.", "rev-vdW-DF2 relaxation of a slab in our DFT code, 8 runs (102 to 104 atoms): 59 to 157 s each on 16 vCPUs (AMD EPYC, Intel Xeon).", "rev-vdW-DF2 single point on a slab in our DFT code, with a search for lower electronic states, 3 runs (102 to 104 atoms): 22 to 252 s each on 16 vCPUs (AMD EPYC).", "a search for a fragment's poses with the learned potential PET-MAD (86 atoms): 186 s on 16 vCPUs (AMD EPYC).", "a search for a fragment's poses among spectators with the learned potential PET-MAD (104 atoms): 537 s on 16 vCPUs (AMD EPYC).", "r²SCAN+rVV10 single point on a slab in our DFT code, with a search for lower electronic states, 2 runs (102 to 104 atoms): 142 to 240 s each on 16 vCPUs (AMD EPYC, Intel Xeon).", "optB88-vdW single point on a slab in our DFT code, with a search for lower electronic states, 2 runs (102 to 104 atoms): 37 to 63 s each on 16 vCPUs (AMD EPYC).", "RPBE single point on a slab in our DFT code, with a search for lower electronic states, 2 runs (102 to 104 atoms): 32 to 33 s each on 16 vCPUs (AMD EPYC).", "rev-vdW-DF2 force constants of an adsorbate by finite differences in our DFT code (104 atoms): 188 s on 16 vCPUs (Intel Xeon)."]}